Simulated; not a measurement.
{"formula": "PuCCl", "space_group": "C2/m", "property": "plasma frequency and Fermi velocity", "method": {"name": "r²SCAN+rVV10", "program": "The DFT code and BoltzTraP2 26.3.1", "known_error": "In our tests on 28 metals, its plasma frequencies missed the measured ones by 13% in the median and were mostly too high, most of all in the magnets Fe and FeSn, at 1.7 and 2.6 times the measured."}, "notes": ["BoltzTraP2 interpolated the bands from 10403 irreducible k-points. The sums over the Fermi surface are at 300 K, without spin–orbit coupling. The plasma frequency is Drude's, unscreened. All electrons are taken to have one mean free path λ, which isn't calculated. Correlations that make electrons heavier are left out.", "In reality an actinide's 5f bands are much changed by spin–orbit coupling and by correlation, which are left out, so these figures are only a rough guide wherever those bands reach the Fermi level.", "These are the figures of the magnetic order that is given, and can change much with that order.", "The remaining notes are on the crystal's structure and ground state.", "A partly filled 5f shell has several states in r²SCAN, and a calculation can end in one that is up to 0.1 eV per atom above the lowest, with another gap and another ranking of the magnetic orders. In our tests, r²SCAN's volumes for metals with moments on plutonium ran from 6% too small to 10% too large.", "The ground state's moments on plutonium are the spins alone, without the orbital moments that spin–orbit coupling brings. The real moments on plutonium, and their order, may be quite different, and in many such metals they vanish.", "DFT can miss strong correlation in the 5f bands of plutonium, so the real states at the Fermi level may be quite different.", "The ground state's two gaps alone don't show whether spin–orbit coupling has inverted the bands.", "Without a U, r²SCAN+rVV10 can turn an insulating oxide or halide with moments into a metal.", "r²SCAN+rVV10 can give a metal moments that are too large, or that the real one lacks, and can choose the wrong order."], "caution": "Some of these results are doubtful; see the notes after them.", "values": {"plasma_frequency_eV": 0.55, "rms_fermi_velocity_1e5_m_per_s": 1.53, "resistivity_times_mean_free_path_1e-16_ohm_m2": 337, "lowest_plasma_frequency_eV": 0.03, "highest_plasma_frequency_eV": 0.91, "resistivity_times_mean_free_path_along_best_axis_1e-16_ohm_m2": 135, "resistivity_times_mean_free_path_along_worst_axis_1e-16_ohm_m2": null}, "structure": {"cell": {"a": 6.901, "b": 3.676, "c": 9.511, "beta": 94.16}, "sites": [["Pu", "4i", 0.1437, 0, 0.1606], ["C", "4i", 0.4262, 0, 0.042], ["Cl", "4i", 0.1718, 0, 0.6528]], "relaxed_in": "r²SCAN+rVV10", "starting_structure": "a calculated one from the Alexandria database"}, "ground_state": {"method": "r²SCAN+rVV10", "program": "dft", "energy_above_hull_meV_per_atom": 0, "magnetic_order": "antiferromagnetic"}, "notes_on_the_results": {"notes": ["The plasma frequency is 0.91 eV along b, 0.27 along a and 0.03 normal to the ab plane, with a root mean square of 0.55. On their own k-mesh, these sums have 0.10 states per eV and atom at the Fermi level.", "The resistivity times λ is 135 × 10⁻¹⁶ Ω m² along b, 693 along a and 46000 normal to the ab plane, with a harmonic mean of 337. A product of over 999 isn't given as a value, since it is only rough, and the k-mesh's noise can make it far too low.", "These figures aren't quite converged: between the two densest k-meshes that were used, the lowest, the middle and the highest plasma frequency differ by 0.05, 0.00 and 0.02 eV, and their root mean square by 2%.", "A plasma frequency under 0.2 eV may be mostly the k-mesh's noise.", "In this method it has few carriers, whose number rests on a slight overlap of the bands, so these figures are only rough."]}, "run_times": {"this_property": ["r²SCAN+rVV10 single point with band energies, 20 runs (6 atoms, 784 k-points, spin-polarised): from 68 s (bands at 481 k-points) to 4.0 min (bands at 1,199 k-points) on 16 vCPUs, summing to 44 min.", "BoltzTraP2, band interpolation and Boltzmann transport, 3 runs (6 atoms, 8 bands): from 6 s (481 irreducible k-points) to 9 s (1,334 irreducible k-points) on 4 vCPUs (AMD EPYC), summing to 22 s.", "BoltzTraP2, band interpolation and Boltzmann transport, 2 runs (6 atoms, 8 bands): 29 s (3,596 irreducible k-points) and 5.3 min (10,403 irreducible k-points) on 32 vCPUs.", "Together these used 15 vCPU-hours."]}}